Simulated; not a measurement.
{"formula": "Sr2YWO6", "space_group": "C2/m", "property": "Bader charges", "method": {"name": "r²SCAN+U (U = 3 eV on W), with Bader's analysis of the density", "program": "our DFT code", "known_error": "In our tests on over 100 crystals, our DFT code's and VASP's mean charges of an element differed by 0.01 e in the median, and by about 0.3 e at most, in perchlorates, where our DFT code's match a calculation with all the electrons."}, "notes": ["A Bader charge is not an oxidation state: in a salt it's usually smaller, and in an alloy it also counts how the atoms share the space.", "Our own script averages the atoms' charges, and gives any maximum of the density on a bond between two like atoms of a non-metal or metalloid to those atoms.", "The values leave out spin–orbit coupling.", "The remaining notes are on the crystal's structure and ground state.", "The gap in r²SCAN+U may be too narrow, but a U on Mo or W can also open a gap in a crystal that is really a metal.", "The magnetic orders were compared without spin–orbit coupling, which is strong on W, and can change which is lowest.", "r²SCAN+U can choose the wrong magnetic order, or give one to a crystal that really has none.", "A U can give moments to a compound with one d electron that really has none, as it does the metal SrVO₃, and VO₂, whose ions really pair."], "caution": "The crystal's structure or ground state is in some doubt; see the notes after the results.", "structure": {"cell": {"a": 9.971, "b": 5.873, "c": 5.891, "beta": 125.62}, "sites": [["Sr", "4i", 0.2477, 0, 0.7315], ["Y", "2a", 0, 0, 0], ["W", "2d", 0, 0.5, 0.5], ["O", "4i", 0.2721, 0, 0.1854], ["O", "8j", 0.0491, 0.2604, 0.3126]], "relaxed_in": "r²SCAN+U (U = 3 eV on W)", "starting_structure": "a calculated one from the Alexandria database"}, "values": {"mean_charges_e": {"Sr": 1.62, "Y": 2.2, "W": 2.87, "O": -1.39}, "mean_basin_volumes_Å3": {"Sr": 16.8, "Y": 11.9, "W": 9.6, "O": 14.2}}, "ground_state": {"method": "r²SCAN+U", "program": "our DFT code", "energy_above_hull_meV_per_atom": 17, "magnetic_order": "antiferromagnetic"}, "notes_on_the_results": {"notes": ["The remaining notes are on the crystal's structure and ground state.", "The lowest calculated mixture of competing phases rests on the fitted energy of W, with which that metal's compounds are usually off by 0.1 eV for each of its atoms, and seldom by over 0.3. Alloys and other metal-rich compounds of W are left out in r²SCAN+U, and one of them might lower the mixture."]}, "run_times": {"this_property": ["Our DFT code, r²SCAN+U single point with Bader charges (20 atoms, 175 k-points, spin-polarised): 70 s on 16 vCPUs (AMD EPYC)."]}}